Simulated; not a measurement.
{"formula": "ZnInGaO4", "space_group": "R3m", "property": "point defect", "of": {"defect": "W on Zn's site"}, "method": {"name": "r²SCAN supercell at one k-point, searched from several starting structures in PBEsol, relaxed in VASP, given its energies by single points in our DFT code, corrected for its size, and set against HSE06's band edges, with VASP's changes of energy in a larger supercell of 175 atoms", "program": "VASP 6.6.1 for the supercells' structures, with our DFT code for their energies, our DFT code for the band edges and the permittivity, and pydefect 0.10.1 for the correction", "known_error": "Twenty-nine levels of Ti to Cu, nearly all in tetrahedral semiconductors, were 0.2 eV from measured ones on average, but both in gaps of over 3.5 eV were 0.8 too high; formation energies were 0.5 eV off for Schottky and Frenkel pairs, nearly all in halides, and a like calculation of neutral oxygen vacancies was 0.8 eV off; those tests had no larger supercell and no 4d or 5d guest. All those tests but the oxygen vacancies' had VASP's energies for the supercells, and not our DFT code's. The cells weren't relaxed again in our DFT code, which would usually change the energies only slightly. A capture's relaxation and emission peak are more sensitive to that."}, "notes": ["Charges from +4 to +2 were calculated, in a supercell of 63 atoms whose images lie 9.9 Å apart. There, at one mean-value k-point, away from Γ, VASP relaxed eleven defect structures with PBEsol, and then, with r²SCAN, the best at each charge that the defect held. A relaxation stops, often at its first step in the second functional, once it is predicted to gain under 4 meV more in the first or 8 meV in the second, and that gain is counted. One that runs out of steps may have up to 50 meV left. The size correction (after Kumagai and Oba) uses a static permittivity of 9.4 to 13.0 by axis.", "Where W has a partly filled d or f shell, its levels are less sure, since r²SCAN misplaces such a shell.", "Spin–orbit coupling is left out, though it is strong in the 5d shell of W, so any level or spin that involves that shell is less sure.", "The remaining notes are on the crystal's structure and ground state.", "The gap of an oxide of Zn, Cd, In or tetravalent Sn in r²SCAN is often half the real one."], "caution": "Some of these results are doubtful; see the notes after them.", "structure": {"cell": {"a": 3.311, "c": 25.764}, "sites": [["Zn", "3a", 0, 0, 0], ["In", "3a", 0, 0, 0.2157], ["Ga", "3a", 0, 0, 0.4316], ["O", "3a", 0, 0, 0.0977], ["O", "3a", 0, 0, 0.3553], ["O", "3a", 0, 0, 0.5074], ["O", "3a", 0, 0, 0.9235]], "relaxed_in": "r²SCAN", "starting_structure": "a calculated one from the Materials Project"}, "values": {"host_band_gap_eV": 3.01, "stable_charges": [4, 3, 2], "further_charges_may_be_stable": true, "transition_levels": [{"charges": "+4/+3", "above_valence_band_eV": 2.24, "below_conduction_band_eV": 0.77}, {"charges": "+3/+2", "above_valence_band_eV": null, "below_conduction_band_eV": null}], "formation_energy_with_fermi_level_at_valence_band_top_eV": {"+4": -8.76, "+3": -6.52, "+2": null}, "formation_energy_with_fermi_level_in_mid_gap_eV": -2.74, "growth_for_these_energies": {"favours_the_defect": "most", "chemical_potentials_from_elements_at_0_K_eV": {"W": -0.38, "Zn": -0.21}, "in_equilibrium_with": ["the phases into which the crystal would decompose, in its place", "solid In₂O₃ from the Materials Project", "solid ZnO from the Materials Project", "solid InO from Alexandria", "solid ZnWO₄ from the Materials Project"]}, "unpaired_electrons": {"+4": 0, "+3": 1}}, "ground_state": {"method": "r²SCAN", "program": "our DFT code", "energy_above_hull_meV_per_atom": 22, "magnetic_order": "none"}, "notes_on_the_results": {"notes": ["Aligned by the mean electrostatic potential, HSE06's valence-band top lies 0.96 eV below r²SCAN's, and its conduction-band bottom 0.29 eV above r²SCAN's, whose gap is 1.76 eV with the supercell's settings. Unless it is said below, a deep level stays put while those edges move, so its depth changes by that edge's shift.", "The formation energies and levels are from single points in our DFT code with r²SCAN, at the same k-point, on the structures that VASP relaxed: the perfect cell's and the defect's at charges of +4 and +3. The elements' energies are our DFT code's too, as the chemical potentials are. The structures, the spins, the orbitals that decide which states count, the band masses, the changes in the larger supercell and the relaxation that follows a capture are VASP's. So are r²SCAN's own gap and band edges above, and the energy by which the perfect crystal traps a carrier, which therefore compares only roughly with the energies here.", "With r²SCAN, VASP also relaxed the states that are stable or nearly so in a larger supercell, of 175 atoms whose images lie 12.8 Å apart, and corrected them likewise. That changed their energies by −0.43 eV at +4 and −0.20 eV at +3. The results include those changes, while the structures, the relaxation that follows a capture and any other state's energy are the first cell's. Counting from the valence-band top, the first cell alone gave (+4/+3) at 2.00 eV; (+3/+2) not settled; (+2/+1) not settled; (+1/0) not settled. A still larger cell might move (+4/+3) and the formation energy by up to as much again, either way.", "The level (+3/+2) isn't given: a further electron may well be held like the one before it, but this method can't show how deeply. It isn't known whether the defect can turn negative.", "At a charge of +4, it has 4 O at 1.80 Å, where Zn had 4 O at 1.99 Å. At a charge of +3, with one unpaired electron and 83% of the atoms' spin on one W, it has 5 O at 1.83 to 2.24 Å, where Zn had 4 O at 1.99 Å.", "These energies put the crystal 22 meV per atom above its competing phases of other formulas, which is within the functional's error, so it is taken as level with them, which narrows the chemical potentials' range or fixes them.", "No figures are given for its capture of a hole at a charge of +3, since the larger supercell changed the energies of the two charges very unequally, but the atoms' relaxation between them was calculated only in the smaller one.", "Whether a charge more negative than +2 is stable isn't known, since that turns on an energy that this method can't give.", "These numbers aren't settled, and are only for information. With the Fermi level at the valence-band top, the formation energy came out at −3.76 eV or less at a charge of +2, −0.86 eV or less at +1 and 2.12 eV or less at 0. A bound isn't a run's energy, but that of the next charge with a weakly bound carrier added.", "O₂ is taken as no richer than at 1000 K and 1 bar, and all else is at 0 K. With the Fermi level less than 2.19 eV above the valence-band top its energy is below zero, so it would form until it had pushed the Fermi level back.", "The size correction reaches 3.6 eV in the first supercell, so the energy at a charge of +4 and +3 is less sure. Each charge's spin was chosen at a k-point that splits degenerate levels, and in PBEsol unless another came close there, so a higher one may be the true one. Only the nearest neighbours are listed, so longer bonds may be left out. HSE06 often makes so wide a gap too narrow, by a few tenths of an eV or, in the widest, by over 2 eV, so levels may lie further from one edge or both than is given, and one just inside the true gap may be missed. The edges' error also passes into the formation energies of charged states, and of those with a shallow or localised carrier.", "This defect has no settled list of stable charges in HSE06 or DD-RSH-CAM, so the functionals aren't compared on those, or on whether it has donor or acceptor levels. The one level that can be compared is (+4/+3): r²SCAN and HSE06 put it 74% and 63% of the way up their gaps, and differ by 11% of the gap. Levels that aren't settled in r²SCAN, HSE06 or DD-RSH-CAM are left out of this comparison, and the functionals may differ more on those. These results aren't independent: each hybrid starts from r²SCAN's structures and spins and tries no other charge, and r²SCAN takes HSE06's band edges. The programs differ too, since r²SCAN's energies are our DFT code's and a hybrid's are VASP's, which can account for part of any disagreement. In r²SCAN, the two programs put this defect's levels up to 0.16 eV apart, or 5.3% of the gap."]}, "run_times": {"this_property": ["Our DFT code, r²SCAN single point, 4 runs: from 4 s (7 atoms, 121 k-points) to 80 s (63 atoms, 1 k-point, charged cell) on 4 vCPUs, summing to 2.3 min.", "Our DFT code, HSE06 single point with band energies (7 atoms, 121 k-points, bands at 3 k-points): 31 s on 16 vCPUs (AMD EPYC).", "Our DFT code, r²SCAN single point with band energies (7 atoms, 432 k-points, bands at 4 k-points): 5 s on 4 vCPUs (AMD EPYC).", "Our DFT code, r²SCAN DFPT Γ-point phonons, permittivity and Born charges with their ground state (7 atoms, 256 k-points, further k-points of its own for the field's response): 15 s on 16 vCPUs (AMD EPYC).", "pydefect, finite-size charge corrections, 17 runs: 1 to 3 s each on 4 vCPUs, summing to 37 s.", "Its runs, timed or not, include those on the perfect crystal, and any on an element, but not those behind its hull of competing phases."]}}